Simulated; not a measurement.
{"formula": "Ca2NiPaO6", "space_group": "C2/m", "property": "Bader charges", "method": {"name": "r²SCAN+U (U = 2.4 eV on Ni), with Bader's analysis of the density", "program": "our DFT code", "known_error": "In our tests on over 100 crystals, our DFT code's and VASP's mean charges of an element differed by 0.01 e in the median, and by about 0.3 e at most, in perchlorates, where our DFT code's match a calculation with all the electrons."}, "notes": ["A Bader charge is not an oxidation state: in a salt it's usually smaller, and in an alloy it also counts how the atoms share the space.", "Our own script averages the atoms' charges, and gives any maximum of the density on a bond between two like atoms of a non-metal or metalloid to those atoms.", "The values leave out spin–orbit coupling.", "The remaining notes are on the crystal's structure and ground state.", "Few compounds of Pa have been made, so a missing competing phase is likelier than usual.", "In our tests on oxides, the gap in r²SCAN with a U missed measured ones by 0.5 eV on average, and was about as often too wide as too narrow.", "r²SCAN+U can choose the wrong magnetic order, or give one to a crystal that really has none."], "values": {"mean_charges_e": {"Ca": 1.6, "Ni": 1.48, "Pa": 2.85, "O": -1.26}, "mean_basin_volumes_Å3": {"Ca": 12.2, "Ni": 8.0, "Pa": 15.3, "O": 13.5}}, "structure": {"cell": {"a": 9.652, "b": 5.552, "c": 5.603, "beta": 121.07}, "sites": [["Ca", "4i", 0.2591, 0, 0.7923], ["Ni", "2a", 0, 0, 0], ["Pa", "2d", 0, 0.5, 0.5], ["O", "4i", 0.255, 0, 0.3708], ["O", "8j", 0.0631, 0.2367, 0.8326]], "relaxed_in": "r²SCAN+U (U = 2.4 eV on Ni)", "starting_structure": "a calculated one from the Alexandria database"}, "ground_state": {"method": "r²SCAN+U", "program": "our DFT code", "energy_above_hull_meV_per_atom": 118, "magnetic_order": "antiferromagnetic"}, "run_times": {"this_property": ["Our DFT code, r²SCAN+U single point with Bader charges (20 atoms, 192 k-points, spin-polarised): 43 s on 16 vCPUs (Intel Xeon)."]}}